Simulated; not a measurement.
{"formula": "Ti2Ga", "space_group": "P6_3/mmc", "property": "relaxed structure and ground state", "method": {"name": "r²SCAN+D4", "program": "dft", "in_general": "The crystal is relaxed with density functional theory in a plane-wave PAW code, using r²SCAN+D4, with spin. That is r²SCAN, a meta-GGA functional, with the D4 correction for dispersion forces. DFT starts from a learned potential's guess (PET-MAD or PET-OMat) where that lies near the starting structure, and from the starting structure too where the guess goes far. A few collinear magnetic orders are tried wherever a moment survives, and the relaxation keeps the starting symmetry unless such an order lowers it. All this is at 0 K, for perfectly ordered crystals, without zero-point energy, spin–orbit coupling or a Hubbard U. D4 adds an attraction between pairs of atoms, whose strength goes by their elements, their numbers of neighbours and their estimated charges, and a term for triples. For many elements the pairs' strength can change abruptly with the number of neighbours, which put steps of up to 40 meV per atom in the energies of their measured crystals as we scaled the cells. Such steps turned up with Be, Na, Mg, K, Ca, Cr, Mn, Fe, Co, Ni, Rb, Sr, Tc, Ru, Pd, In, Sn, Cs, Ba, Eu, Re, Os, Tl and Pb, though seldom with some of them. Smaller ones, of up to about 7 meV per atom, also turned up with some of the other elements, most often Mo and W."}, "caution": "Some of these results are doubtful; see the notes after them.", "values": {"volume_Å3_per_atom": 15.99, "density_g_per_cm3": 5.73, "formation_energy_eV_per_atom": -0.465, "band_gap_eV": 0.0, "magnetic_order": "ferromagnetic", "net_spin_moment_μB_per_formula_unit": 0.74, "largest_atomic_spin_moment_μB": 1.03}, "structure": {"cell": {"a": 4.508, "c": 5.45}, "sites": [["Ti", "2a", 0, 0, 0], ["Ti", "2c", "1/3", "2/3", 0.25], ["Ga", "2d", "1/3", "2/3", 0.75]], "relaxed_in": "r²SCAN+D4", "starting_structure": "a measured one from the Crystallography Open Database", "before_relaxation": {"space_group": "P6_3/mmc", "cell": {"a": 4.51, "c": 5.5}, "sites": [["Ti", "2a", 0, 0, 0], ["Ti", "2c", "1/3", "2/3", 0.25], ["Ga", "2d", "1/3", "2/3", 0.75]]}}, "measured": ["Measured at an unlisted temperature: a = 4.510 Å and c = 5.500 Å (Poroshkovaya Metallurgiya, page 90, 1983; COD 1522382). The relaxed volume is 1.0% smaller."], "notes_on_the_results": {"notes": ["Relaxed Ti₂Ga: space group P6_3/mmc, 6 atoms in the primitive cell, 15.99 Å³ per atom, 5.73 g/cm³", "Neighbours: Ti1 has 8 Ti (2 at 2.73 and 6 at 2.94 Å) and 6 Ga at 2.94 Å. Ti2 has 5 Ga (3 at 2.60 and 2 at 2.73 Å) and 6 Ti at 2.94 Å. Ga has 11 Ti (3 at 2.60, 2 at 2.73 and 6 at 2.94 Å). The shortest Ga–Ga distance is 3.77 Å.", "Formation energy: −0.465 eV per atom, from ω-Ti (space group P6/mmm; r²SCAN+D4 puts this form 18 meV per atom lower than hcp Ti) and α-Ga (space group Cmce).", "Magnetism: ferromagnetic, with a net moment of 0.74 μB per formula unit (μ₀M = 0.179 T). The moments within atomic spheres, whose radii are about 0.4 of each atom's shortest bond and so grow with it, are Ti1 1.03 and −0.25; Ti2 0.16 μB.", "This is the lowest state found from six collinear starts. On the structure relaxed from parallel spins, rougher runs with fewer k-points give the states these energies in meV per magnetic atom, by the share of Ti1–Ti1 pairs that are opposed: parallel, 0; 1/3 at 4.51 Å, +27; 2/3 at 4.51 Å (0.8 μB on Ti), +40; no moments, +68. With each relaxed and with the full k-points, the best other state of short period lies 33 meV per magnetic atom higher. An order that turns over less often, as with two layers up and two down, or unevenly, as with one spin in four, lies closer to parallel spins, at +22 meV per magnetic atom with the full k-points, but isn't counted as the best other state. The atoms that count as magnetic here are 1/4 of the Ti.", "This order shifts atoms by up to 0.05 Å, which is averaged out in the structure above.", "Band gap (r²SCAN+D4): none, so it is a metal. The density of states at the Fermi level, averaged over about 0.1 eV, is 0.71 per eV per atom. Its spin polarisation is 25%, in favour of the majority spin."]}, "run_times": {"this_calculation": ["r²SCAN+D4 single point, 16 runs (6 atoms): from 3 s (448 k-points, light settings) to 32 s (1,296 k-points, spin-polarised) on 4 vCPUs (AMD EPYC), summing to 2.6 min.", "r²SCAN+D4 single point, 7 runs (spin-polarised): from 9 s (12 atoms, 224 k-points, light settings) to 68 s (24 atoms, 288 k-points) on 16 vCPUs, summing to 2.5 min.", "r²SCAN+D4 relaxation (6 atoms, 448 k-points, 5 steps): 8 s on 4 vCPUs (AMD EPYC).", "r²SCAN+D4 relaxation, 3 runs (spin-polarised): from 9 s (6 atoms, 567 k-points, 6 steps) to 52 s (24 atoms, 96 k-points, 5 steps) on 16 vCPUs, summing to 1.8 min.", "r²SCAN+D4 single point, 2 runs (12 atoms, spin-polarised): 58 s (256 k-points, light settings) and 78 s (648 k-points) on 16 vCPUs (Intel Xeon).", "r²SCAN+D4 single point (12 atoms, 243 k-points, spin-polarised, light settings): 48 s on 4 vCPUs (AMD EPYC).", "r²SCAN+D4 relaxation (12 atoms, 648 k-points, spin-polarised, 4 steps): 60 s on 16 vCPUs (AMD EPYC).", "r²SCAN+D4 single point with band energies (6 atoms, 1,152 k-points, bands at 231 k-points, spin-polarised): 10 s on 16 vCPUs (AMD EPYC).", "Together these used 2.3 vCPU-hours."]}}